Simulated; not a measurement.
{"formula": "K2PrBiS4", "space_group": "P2/m", "property": "band gap", "method": {"name": "HSE06, without phonons or spin–orbit coupling, but for the values that name the coupling", "program": "Our DFT code (and our DFT code for the ground state's spin–orbit coupling)", "known_error": "In our tests on 56 compounds of Tl, Pb or Bi, HSE06 without spin–orbit coupling missed the measured gap by 0.5 eV on average, and was usually too wide."}, "notes": ["Real 4f levels can lie within the gap, and absorb light below it.", "In our tests on 16 gaps under 4 eV, HSE06 with the coupling was 0.2 eV narrower than measured on average, and it can be 1 eV narrower in an ionic crystal.", "Coordinates of k are in the reciprocal axes of the conventional cell.", "The remaining notes are on the crystal's structure and ground state.", "Pr is calculated as trivalent, with its 4f electrons held in the core, so their moment and levels are left out. Its PAW file is pslibrary's, regenerated with an added f projector that was set by agreement with VASP."], "values": {"band_gap_eV": 2.81, "gap_type": "indirect", "valence_top_at": "zone-boundary point k = (0, 0.5, 0.5)", "conduction_bottom_at": "zone-boundary point k = (0, 0, 0.5)", "least_direct_gap_eV": 2.92, "least_direct_gap_at": "zone-boundary point k = (0.5, 0, 0)", "band_gap_with_spin_orbit_eV": 2.33, "least_direct_gap_with_spin_orbit_eV": 2.41}, "structure": {"cell": {"a": 7.212, "b": 4.158, "c": 7.683, "beta": 108.17}, "sites": [["K", "1a", 0, 0, 0], ["K", "1e", 0.5, 0.5, 0], ["Pr", "1f", 0, 0.5, 0.5], ["Bi", "1g", 0.5, 0, 0.5], ["S", "2m", 0.2403, 0, 0.7131], ["S", "2n", 0.2645, 0.5, 0.2868]], "relaxed_in": "r²SCAN+rVV10", "starting_structure": "a calculated one from the Alexandria database"}, "ground_state": {"method": "r²SCAN+rVV10", "program": "Our DFT code, and our DFT code for spin–orbit coupling", "energy_above_hull_meV_per_atom": 0, "band_gap_eV": 2.45, "band_gap_with_spin_orbit_eV": 1.97, "magnetic_order_without_4f_moments": "none"}, "notes_on_the_results": {"notes": ["The gap with spin–orbit coupling is HSE06's, less the 0.48 eV that the coupling takes from the gap in r²SCAN+rVV10 on this structure. That is only an estimate. The least direct gap with it is estimated in the same way. HSE06 itself wasn't run with the coupling, which the build that ran it can't add with 4f electrons in the core.", "The remaining notes are on the crystal's structure and ground state.", "The earlier builds can't add it with PAW files that hold 4f electrons in the core. The two runs' gaps are 1.97 eV with the coupling and 2.46 eV without it, and the gap that is given adds that change to the ground state's own."]}, "run_times": {"this_property": ["Our DFT code, HSE06 single point with band energies (8 atoms, 48 k-points, bands at 6 k-points): 1.7 min on 16 vCPUs (Intel Xeon)."]}}